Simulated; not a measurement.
{"formula": "Nb14VGa", "space_group": "P4/mmm", "property": "Bader charges", "method": {"name": "r²SCAN, with Bader's analysis of the density", "program": "our DFT code", "known_error": "In our tests on over 100 crystals, our DFT code's and VASP's mean charges of an element differed by 0.01 e in the median, and by about 0.3 e at most, in perchlorates, where our DFT code's match a calculation with all the electrons."}, "notes": ["Sites are numbered by element in the order of the structure's list, and are given only where an element's atoms differ by 0.05 e or more.", "A Bader charge is not an oxidation state: in a salt it's usually smaller, and in an alloy it also counts how the atoms share the space.", "Our own script averages the atoms' charges, and gives any maximum of the density on a bond between two like atoms of a non-metal or metalloid to those atoms.", "Electrons between the atoms, as in an electride, count as an atom's unless the density has a maximum there."], "caution": "The crystal's structure or ground state is in some doubt; see the notes after the results.", "structure": {"cell": {"a": 6.567, "c": 6.544}, "sites": [["Nb", "1a", 0, 0, 0], ["Nb", "1c", 0.5, 0.5, 0], ["Nb", "2e", 0, 0.5, 0.5], ["Nb", "2f", 0, 0.5, 0], ["Nb", "8r", 0.2466, 0.2466, 0.25], ["V", "1b", 0, 0, 0.5], ["Ga", "1d", 0.5, 0.5, 0.5]], "relaxed_in": "r²SCAN", "starting_structure": "a calculated one from the Alexandria database"}, "values": {"mean_charges_e": {"Nb": 0.04, "V": 0.29, "Ga": -0.86}, "charges_of_unlike_sites_e": {"Nb1": -0.16, "Nb2": -0.01, "Nb3": -0.04, "Nb4": 0.09, "Nb5": 0.08}, "mean_basin_volumes_Å3": {"Nb": 17.8, "V": 13.7, "Ga": 18.7}}, "ground_state": {"method": "r²SCAN", "program": "our DFT code", "energy_above_hull_meV_per_atom": 48, "magnetic_order": "antiferromagnetic"}, "notes_on_the_results": {"notes": ["The remaining notes are on the crystal's structure and ground state.", "Only some starts reach its moments, and DFT often gives such a metal moments that the real one lacks, so this one's may not be real."]}, "run_times": {"this_property": ["Our DFT code, r²SCAN single point with Bader charges (32 atoms, 7×7×7 k-mesh, spin-polarised): 2.8 min on 16 vCPUs (AMD EPYC)."]}}